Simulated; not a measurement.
{"formula": "PdPt8B5", "space_group": "C2/m", "property": "relaxed structure and formation energy", "method": {"name": "r²SCAN", "program": "our DFT code", "known_error": "On alloys and other crystals with few anions or none in our tests, it missed measured formation enthalpies by 0.05 eV per atom and volumes by 1.5% on average. Its competing phases and elements may have used any of our builds. Put on one zero, their energies agreed within 0.13 meV per atom in nine of ten, but about one magnetic run in fifty ended in another state."}, "notes": ["A learned potential took the relaxation's first steps, and DFT finished it. No distortion of lower symmetry was looked for, except any that an order of spins or orbitals brings, so the crystal may be unstable against one.", "The values with spin–orbit coupling rest on a further run, with no atom moved. All the others leave it out. In our tests on six compounds, our DFT code and VASP differed by 0.01 eV per atom on average in the coupling's effect on the formation energy.", "The hull is built from a list of measured and predicted phases of these elements, in the same method. Most of those were relaxed by a learned potential and then loosely by DFT, which in a few left the potential's cell as it was.", "In our tests the cohesive energies of 22 transition metals missed by 0.4 eV per atom on average, and a compound carries its elements' errors in proportion.", "The states at the Fermi level are averaged over about 0.1 eV.", "A label such as Pt1 counts that element's sites, in the structure's order.", "The formation energy is relative to fcc Pd (ferromagnetic in r²SCAN, unlike the real metal; the moments lower that metal by about 10 meV per Pd atom), fcc Pt and α-rhombohedral B.", "Our list of phases has no other structure of this formula, so none was compared."], "values": {"formation_energy_eV_per_atom": -0.212, "energy_above_hull_meV_per_atom": 70, "cohesive_energy_eV_per_atom": 5.96, "band_gap_eV": 0.0, "states_at_fermi_level_per_eV_per_atom": 0.18, "unenhanced_sommerfeld_coefficient_mJ_per_K2_per_mol_of_atoms": 0.43, "density_g_per_cm3": 15.88, "volume_Å3_per_atom": 12.86, "magnetic_order": "none", "formation_energy_with_spin_orbit_eV_per_atom": -0.18, "band_gap_with_spin_orbit_eV": 0.0, "states_at_fermi_level_with_spin_orbit_per_eV_per_atom": 0.19, "dimensions_of_bonding": 3, "is_polar": false, "nearest_neighbours_Å": {"Pt–B": 2.06, "Pd–B": 2.21}, "neighbours": {"Pd": "2 B at 2.21 Å (180° apart) and 6 Pt (2 at 2.78 and 4 at 2.80 Å)", "Pt1": "3 B (1 at 2.06 and 2 at 2.18 Å), 5 Pt (1 at 2.76, 2 at 2.84 and 2 at 2.85 Å) and 1 Pd at 2.78 Å", "Pt2": "3 B (2 at 2.10 and 1 at 2.13 Å) and 6 Pt at 2.77 to 2.87 Å", "Pt3": "5 B (2 at 2.32, 2 at 2.35 and 1 at 2.36 Å) and 6 Pt at 2.80 to 2.85 Å [PtB₅ square pyramid]", "Pt4": "3 B (2 at 2.10 and 1 at 2.18 Å), 2 Pd at 2.80 Å and 4 Pt (1 at 2.82, 2 at 2.84 and 1 at 2.87 Å) [PtB₃ trigonal plane]", "B1": "6 Pt at 2.18 Å", "B2": "5 Pt (2 at 2.10, 1 at 2.13 and 2 at 2.32 Å) and 1 Pd at 2.21 Å", "B3": "6 Pt at 2.06 to 2.36 Å"}, "shortest_distances_of_other_pairs_Å": {"Pd–Pd": 3.39}, "lowest_mixture_of_other_formulas": [{"formula": "Pt2B", "space_group": "Pnnm", "share_of_atoms": 0.536, "formation_energy_eV_per_atom": -0.285, "structure_is_by_analogy": true}, {"formula": "PdPt3B2", "space_group": "Pm", "share_of_atoms": 0.429, "formation_energy_eV_per_atom": -0.302, "structure_is_from": "OQMD"}, {"formula": "B", "share_of_atoms": 0.036}], "energy_above_that_mixture_meV_per_atom": 70}, "structure": {"cell": {"a": 17.364, "b": 3.387, "c": 6.407, "beta": 107.21}, "sites": [["Pd", "2a", 0, 0, 0], ["Pt", "4i", 0.0719, 0, 0.6657], ["Pt", "4i", 0.2562, 0, 0.3345], ["Pt", "4i", 0.3313, 0, 0.0009], ["Pt", "4i", 0.4086, 0, 0.6704], ["B", "2d", 0, 0.5, 0.5], ["B", "4i", 0.1286, 0, 0.1924], ["B", "4i", 0.196, 0, 0.7779]], "relaxed_in": "r²SCAN", "before_relaxation": {"source": "a calculated one from the Alexandria database", "space_group": "C2/m", "cell": {"a": 17.393, "b": 3.398, "c": 6.51, "beta": 107.02}, "sites": [["Pd", "2a", 0, 0, 0], ["Pt", "4i", 0.0718, 0, 0.6664], ["Pt", "4i", 0.2564, 0, 0.3349], ["Pt", "4i", 0.3309, 0, 0.0004], ["Pt", "4i", 0.4086, 0, 0.6699], ["B", "2d", 0, 0.5, 0.5], ["B", "4i", 0.1286, 0, 0.1914], ["B", "4i", 0.1966, 0, 0.7822]]}}, "notes_on_the_results": {"notes": ["No lower state came from starting with parallel spins."]}, "run_times": {"relaxation_and_ground_state": ["The learned potential PET-MAD, first guess at the structure, which DFT may not use (14 atoms): 29 s on 4 vCPUs (AMD EPYC).", "Our DFT code, r²SCAN single point, 2 runs (14 atoms): 20 s (60 k-points, spin-polarised) and 24 s (225 k-points, light settings) on 4 vCPUs (Intel Xeon).", "Our DFT code, r²SCAN single point, 3 runs (14 atoms): from 8 s to 11 s (both of those: 225 k-points, spin-polarised, light settings) on 16 vCPUs, summing to 28 s.", "Our DFT code, r²SCAN relaxation, 2 runs (14 atoms): 11 s (225 k-points, 7 steps) and 31 s (512 k-points, 5 steps) on 16 vCPUs.", "Our DFT code, r²SCAN single point with band energies (14 atoms, 288 k-points, bands at 348 k-points): 20 s on 16 vCPUs (Intel Xeon).", "Our DFT code, r²SCAN single point with density of states (14 atoms, 135 k-points, 1,080-point k-mesh for the density of states): 28 s on 16 vCPUs (Intel Xeon).", "Our DFT code, r²SCAN+SOC single point with density of states (14 atoms, 135 k-points, 1,080-point k-mesh for the density of states): 38 s on 16 vCPUs (AMD EPYC).", "Together these used 46 vCPU-minutes."]}}